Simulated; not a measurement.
{"formula": "Nb2AlC", "space_group": "P6_3/mmc", "property": "the optical frequencies, with the atoms that move in each", "method": {"name": "lattice dynamics at Γ, starting from the crystal as relaxed in OFR2", "program": "VASP 6.6.1", "run_in": "OFR2", "as_run": ["VASP calculated the vibrations at Γ from displacements in OFR2, for the relaxed crystal."], "in_general": "The harmonic frequencies at the zone centre of the primitive cell are calculated in the ground state's own method and magnetic order, for a metal or an insulator. They leave out the longitudinal shift, anharmonicity and the rest of the zone, so they can't show that a crystal is stable. Against 15 or more crystals' measurements, r²SCAN's and HSE06's highest frequency was typically 2 or 3% off, more if soft. Our DFT code gives the force constants, or VASP the forces on displaced atoms, from which our own scripts take them. The scripts impose the crystal's symmetry and the acoustic sum rule, and find the modes."}, "notes": ["VASP calculated the vibrations at Γ from displacements in OFR2, for the relaxed crystal."], "values": {"lowest_optical_vibration_at_Γ_in_cm⁻¹": 85, "highest_vibration_at_Γ_without_the_longitudinal_shift_in_cm⁻¹": 635}, "structure": {"cell": {"a": 3.099, "c": 13.895}, "sites": [["Nb", "4f", "1/3", "2/3", 0.59], ["Al", "2c", "1/3", "2/3", 0.25], ["C", "2a", 0, 0, 0]], "relaxed_in": "OFR2", "starting_structure": "a calculated one from the Materials Project"}, "notes_on_the_results": {"notes": ["Optical vibrations at Γ in cm⁻¹, each with the element that has the largest share of its kinetic energy: 85 (×2, 94% Nb), 126 (94% Nb), 144 (×2, 56% Nb), 176 (×2, 100% Nb), 188 (×2, 88% Al), 198 (×2, 56% Al), 216 (81% Nb), 255 (100% Nb), 340 (81% Al), 354 (88% Al), 615 (94% C), 617 (94% C), 635 (×2, 94% C), 635 (×2, 94% C).", "Each element's frequency in cm⁻¹, if one of its atoms moved in every primitive cell, all in step, with the other atoms held, as a root mean square over sites and directions: Nb 189, Al 237 and C 611. That leaves out the forces between an atom and its own copies, the nearest 3.1 Å away, so an atom that moved alone could be far faster. The root mean square of all the frequencies at Γ, with the three acoustic ones as zero, is 354 cm⁻¹."]}, "run_times": {"this_calculation": ["VASP, OFR2 forces in one displaced cell for Γ phonons, 8 runs (8 atoms, 1,024 k-points): 8.6 to 30 min each on 16 vCPUs, summing to 2.6 h."]}}